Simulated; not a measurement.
{"formula": "Rb3Au3Sb2", "space_group": "R-3m", "property": "surface energy and band edges", "of": {"face": "(0 1 -1 2)", "termination": "half a plane of RbAu, with Rb at 0.79 Å beneath it as cut"}, "method": {"name": "r²SCAN+rVV10 on a slab, with HSE06 for the band edges that are marked so", "program": "dft", "known_error": "In our tests on ten faces, ionisation energies were on average 0.4 eV off in HSE06 and 0.8 in r²SCAN, and up to 1.1 and 1.7 too low (MgO), and seven faces' affinities 0.3 and 0.4 eV off on average, and up to 0.9 and 1.2; the surface energy is untested."}, "notes": ["The band edges given are the crystal's own.", "The surface stress is rough: in our test on one face of a metal, it went from 0.8 to 1.9 N/m with the mesh and the thickness.", "The cut leaves half of one plane on each side, and a face that ends in a whole plane can have very different values.", "The slab is bare and stoichiometric. A learned potential (PET-OMat) chose its cut and starting positions, from which r²SCAN+rVV10 relaxed it, with its middle held. A reconstruction may have been missed.", "The values leave out spin–orbit coupling.", "The remaining notes are on the crystal's structure and ground state.", "The gap in r²SCAN+rVV10 is typically 20 to 30% too narrow, by our tests."], "caution": "Some of these results are doubtful; see the notes after them.", "values": {"surface_energy_J_per_m2": 0.56, "ionisation_energy_eV": 2.94, "electron_affinity_eV": 1.66, "ionisation_energy_hse06_eV": 2.92, "electron_affinity_hse06_eV": 1.37, "work_function_eV": 2.54, "gap_at_face_eV": 0.0, "tensile_surface_stress_averaged_over_directions_N_per_m": 0.0, "outer_atoms_move_out_from_slab_middle_A": {"Au": -0.06, "Rb": -0.25}}, "structure": {"cell": {"a": 6.406, "c": 21.78}, "sites": [["Rb", "3a", 0, 0, 0], ["Rb", "6c", 0, 0, 0.4198], ["Au", "9d", 0.5, 0, 0.5], ["Sb", "6c", 0, 0, 0.255]], "relaxed_in": "r²SCAN+rVV10", "starting_structure": "a measured one from the Crystallography Open Database", "slab": {"atoms": 80, "thickness_A": 24.7, "surface_cell": {"a": 8.15, "b": 12.81, "gamma": 90.0}}}, "ground_state": {"method": "r²SCAN+rVV10", "program": "dft", "energy_above_hull_meV_per_atom": 0, "magnetic_order": "none"}, "notes_on_the_results": {"notes": ["Relaxing moves Au atoms by up to 1.5 Å, so the values are of a face that has rearranged, and may no longer end as it was cut.", "The face has states of its own at the Fermi level. Moments or a larger reconstruction could open a gap and lower the energy.", "HSE06 was run on a mesh that is coarse for a slab with no gap, so its band edges are less sure.", "The cut breaks 9.6 Rb–Sb (3.70 to 4.07 Å) and 1.9 Au–Sb (2.67 Å) bonds per nm², besides 15.3 Rb–Au (3.65 to 4.07 Å), 7.7 Rb–Rb (3.49 to 4.15 Å) and 3.8 Au–Au (3.20 Å) contacts, for the two new faces together.", "Another cut of this face, which the learned potential puts about as low or lower, wasn't calculated to the end or failed a check."]}, "run_times": {"this_property": ["The learned potential PET-OMat, first guess at the structure, which DFT may not use (8 atoms): 11 s on 4 vCPUs (Intel Xeon).", "The learned potential PET-OMat, screening and relaxations of candidate slabs, 3 runs (at most 128 atoms): from 74 s (1 face) to 6.2 min (12 faces) on 16 vCPUs (AMD EPYC), summing to 9.8 min.", "r²SCAN+rVV10 relaxation in a fixed cell (32 atoms, 6 k-points, cell with vacuum, 5 steps): 70 s on 4 vCPUs (Intel Xeon 6975P-C).", "r²SCAN+rVV10 relaxation in a fixed cell, 6 runs (cell with vacuum): from 30 s (48 atoms, 6 k-points, 4 steps) to 3.0 min (96 atoms, 4 k-points, 7 steps) on 16 vCPUs (AMD EPYC), summing to 10 min.", "r²SCAN+rVV10 single point, 17 runs: from 14 s (32 atoms, 4 k-points, cell with vacuum) to 4.6 min (80 atoms, 35 k-points, cell with vacuum) on 16 vCPUs, summing to 21 min.", "r²SCAN+rVV10 single point, 3 runs: from 9 s (8 atoms, 60 k-points) to 14 s (16 atoms, 32 k-points) on 4 vCPUs, summing to 33 s.", "r²SCAN+rVV10 single point with band energies, 3 runs (cell with vacuum): from 76 s (48 atoms, 8 k-points, bands at 14 k-points) to 6.1 min (80 atoms, 35 k-points, bands at 17 k-points) on 16 vCPUs, summing to 12 min.", "r²SCAN+rVV10 single point with band energies, 2 runs (8 atoms, bands at 1 k-point): 6 s (36 k-points) and 7 s (108 k-points) on 4 vCPUs (AMD EPYC).", "HSE06 single point with band energies (8 atoms, 108 k-points, bands at 4 k-points): 46 s on 16 vCPUs (AMD EPYC).", "HSE06 single point, 3 runs (cell with vacuum): from 66 s (32 atoms, 4 k-points) to 10 min (64 atoms, 4 k-points) on 16 vCPUs (AMD EPYC), summing to 19 min.", "Together these used 19 vCPU-hours.", "These runs were for 5 cuts of its faces together."]}}